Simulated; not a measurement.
{"material": "amorphous GeO₂", "defect": "electrons trapped by the film itself, singly and as a closed-shell pair", "method": "These results are calculated by density functional theory, in the hybrid HSE06 unless a key names another functional. The film is modelled by 6 periodic cells, with no surface, which were chosen from 11 for a low energy and a wide gap. First the learned potential PET-MAD-S 1.6 quenched them from the melt at about 60 K/ps, with springs to keep hot anions from pairing. r²SCAN then aged each by keeping whichever of over 100 local disturbances lowered it, and r²SCAN+rVV10 relaxed it to zero stress. Plain r²SCAN then relaxed its atoms once more. Each site is one cell, with the deepest trap that was found in it at each charge. A pair can lie elsewhere than a single carrier, or switch several bonds, so U needn't be one trap's. Our plane-wave PAW DFT code relaxed each charge at fixed volume and spin, first in r²SCAN (500 eV) from distorted starts and from the neighbouring charges' structures, and then in HSE06 (450 eV) from the best of those, at the k-point (¼, ¼, ¼), with Γ too for the band edges. Spin–orbit coupling and zero-point motion are left out. Charged cells have Kumagai and Oba's correction, and vertical levels that of Gake et al., both in our own code, with the film's dielectric constants from perturbation theory in r²SCAN, at Γ in one to three of its cells.", "known_error": "In our tests, mostly on vacancies, H and main-group guests in oxides and nitrides, a site's thermodynamic level in HSE06 moved by 0.05 eV in VASP at the same structures (root mean square), by 0.2 in a cell four times as large, and by 0.2 with 60% more starts, which moved a mean of six sites by 0.1. Most hardly moved, and a few by 1 eV or more. Those starts moved HSE06's vertical levels by 0.4 eV, and formation energies in both HSE06 and r²SCAN by 0.2, apart from two sites in Si₃N₄. Where we compared them, HSE06's gaps of such cells lay from about 1.5 eV under measured ones (SiO₂ and AlN) to about 1 over (Nb₂O₅), so whether a level near an edge is in a real film's gap isn't settled.", "check_against_measurements": "In HSE06, eleven vertical levels in amorphous oxides were 0.9 eV from measured absorption, photoemission and detrapping energies (root mean square), which misses our bar of 0.6, though an absorption also has the attraction that these leave out. The error in a change was 1.2 eV, against 2.1 for predicting none. HSE06's thermodynamic levels in two silicate glasses failed against redox potentials in melts: under 80% of pairs were in order, and changes were worse than predicting none. A melt compensates each charge and these cells don't, and the errors follow the defect's charge, by about 1 eV for each unit.", "definitions": "A level is the Fermi level at which two relaxed charges are equal in energy, whatever barrier lies between them. A vertical level keeps the atoms of its first charge, and has no attraction between electron and hole. Each method's edges are its own highest filled and lowest empty levels of the same cell with nothing added. They can be tail states, and they and the film's own traps can lie on the miscoordinated atoms that a fast quench leaves. U is the level at which a charge gains an electron less that at which it loses one. A carrier counts as spread if under about half of it lies in a sphere of 15 atoms' volume. So small a cell can't hold a shallow, hydrogen-like state. A state with no unpaired electron is spin-restricted. Each method has its own state of each charge, which is the lowest that it found, except that one with a spread carrier has to be 0.7 eV lower to count. Charges that weren't tried can be lower, as the film itself can trap further carriers. A bond is any contact within 0.45 Å of the covalent radii's sum that no third atom bridges at over 80°. An atom's spin or share is that in its Voronoi cell.", "charges_tried": ["0", "−1", "−2"], "site": "2 of 6", "the_host_cells_atoms_by_number_of_bonds_in_r2scan": {"Ge": {"4": 36}, "O": {"2": 72}}, "structure_before_relaxing_made_from_the_r2scan_host": {"lattice_angstrom": [[11.994, -0.055, -0.457], [-0.064, 13.009, -0.021], [-0.457, 0.013, 11.754]], "positions_angstrom": {"Ge1": [7.3, 2.34, 7.74], "Ge2": [1.09, 11.44, 0.11], "Ge3": [5.47, 3.15, 1.85], "Ge4": [3.83, 7.28, 7.82], "Ge5": [9.53, 8.63, 2.75], "Ge6": [8.11, 8.25, 7.25], "Ge7": [3.83, 7.45, 4.79], "Ge8": [6.72, 4.62, 4.1], "Ge9": [0.98, 6.2, 7.11], "Ge10": [3.81, 0.71, 3.23], "Ge11": [1.48, 1.6, 10.77], "Ge12": [1.47, 12.85, 5.11], "Ge13": [7.43, 9.04, 10.18], "Ge14": [3.12, 9.73, 11.31], "Ge15": [3.67, 4.79, 3.41], "Ge16": [11.74, 3.31, 0.39], "Ge17": [9.01, 2.86, 5.45], "Ge18": [10.55, 12.72, -0.31], "Ge19": [7.4, 6.18, 11.47], "Ge20": [8.37, 11.04, 0.94], "Ge21": [4.8, 7.33, 10.65], "Ge22": [1.98, 1.33, 7.74], "Ge23": [4.63, 1.23, 11.28], "Ge24": [10.37, 5.74, 1.64], "Ge25": [10.98, 8.35, 5.73], "Ge26": [3.99, 10.48, 8.29], "Ge27": [5.05, 0.28, 8.36], "Ge28": [9.55, 2.2, 9.81], "Ge29": [11.16, 3.31, 3.51], "Ge30": [7.72, 5.34, 8.5], "Ge31": [1.89, 3.65, 5.6], "Ge32": [5.19, 11.58, 1.57], "Ge33": [1.78, 9.92, 6.02], "Ge34": [0.87, 13.34, 2.28], "Ge35": [10.55, 4.41, 7.74], "Ge36": [6.94, 7.78, 4.35], "O37": [7.86, 2.24, 9.4], "O38": [2.5, 1.13, 2.12], "O39": [5.7, 6.48, 11.89], "O40": [-1.41, 2.97, 9.07], "O41": [10.24, 8.97, 4.3], "O42": [6.8, 4.12, 2.42], "O43": [7.4, 3.29, 4.96], "O44": [4.49, 12.12, 3.08], "O45": [7.03, 4.07, 7.52], "O46": [4.67, 12.85, 0.51], "O47": [6.0, 2.44, 0.37], "O48": [1.86, 9.96, -0.32], "O49": [9.89, 4.22, 6.12], "O50": [8.22, 7.65, 10.91], "O51": [9.85, 2.27, 4.05], "O52": [0.22, 9.52, 6.7], "O53": [3.33, 0.41, 8.34], "O54": [7.82, 8.27, 2.91], "O55": [1.02, 1.81, 9.09], "O56": [7.39, 8.74, 5.74], "O57": [11.37, 11.22, -0.68], "O58": [2.59, 8.61, 5.21], "O59": [0.21, 3.27, 5.37], "O60": [2.58, 3.56, 4.01], "O61": [3.15, 2.06, 10.89], "O62": [9.46, 5.46, 8.6], "O63": [4.46, 10.11, 1.01], "O64": [5.26, 8.08, 3.99], "O65": [5.27, 11.62, 7.91], "O66": [11.98, 2.78, 2.06], "O67": [4.09, 4.27, 1.8], "O68": [0.99, 0.32, 6.7], "O69": [3.06, 6.42, 3.59], "O70": [5.6, 0.65, 9.97], "O71": [11.61, 5.08, 0.57], "O72": [0.65, 2.89, 11.63], "O73": [2.58, 10.77, 7.31], "O74": [4.51, 8.89, 7.85], "O75": [4.41, 6.71, 6.28], "O76": [2.59, 2.71, 6.87], "O77": [0.31, 13.44, 3.92], "O78": [5.04, 4.74, 4.51], "O79": [6.9, 11.31, 1.81], "O80": [9.74, 2.93, 11.39], "O81": [2.06, 7.32, 7.94], "O82": [3.62, 10.73, 9.97], "O83": [7.93, 9.41, 8.55], "O84": [9.83, 8.08, 7.01], "O85": [5.72, 8.79, 10.31], "O86": [9.55, 10.11, 1.82], "O87": [4.5, 6.4, 9.18], "O88": [2.08, 5.3, 6.12], "O89": [3.26, 7.99, 11.12], "O90": [7.21, 6.86, 7.81], "O91": [7.19, 5.08, 10.13], "O92": [11.65, 13.74, 0.64], "O93": [10.46, 4.89, 3.18], "O94": [1.53, 11.14, 4.8], "O95": [1.25, 11.67, 1.85], "O96": [-2.0, 0.58, 10.39], "O97": [11.81, 6.82, 5.54], "O98": [8.61, 1.74, 6.73], "O99": [5.07, 1.9, 3.04], "O100": [8.75, 5.49, 1.02], "O101": [12.15, 5.08, 7.77], "O102": [1.73, 12.87, -0.7], "O103": [9.11, 12.6, 0.67], "O104": [3.1, 0.61, 4.83], "O105": [7.48, 6.12, 4.56], "O106": [7.74, 10.5, 11.05], "O107": [5.89, 1.41, 7.34], "O108": [10.54, 7.45, 1.95]}}, "gap_in_hse06_ev": 5.3, "gap_in_r2scan_ev": 4.03, "levels": [{"charges": "0/−1", "above_valence_edge_in_hse06_ev": 5.73, "below_conduction_edge_in_hse06_ev": -0.43, "above_valence_edge_in_r2scan_ev": 4.64, "notes_on_hse06": ["Here it lies above the conduction edge, so charge −1 is at best metastable."]}, {"charges": "−1/−2", "above_valence_edge_in_hse06_ev": 4.25, "below_conduction_edge_in_hse06_ev": 1.05, "above_valence_edge_in_r2scan_ev": 3.24}, {"charges": "0/−2", "above_valence_edge_in_hse06_ev": 4.99, "below_conduction_edge_in_hse06_ev": 0.31, "above_valence_edge_in_r2scan_ev": 3.94}], "vertical_levels": [{"from_charge": "−1", "to_charge": "0", "above_valence_edge_in_hse06_ev": 2.19, "below_conduction_edge_in_hse06_ev": 3.11}, {"from_charge": "−1", "to_charge": "−2", "above_valence_edge_in_hse06_ev": 5.97, "below_conduction_edge_in_hse06_ev": -0.67, "notes_on_hse06": ["Here it lies within the conduction band."]}, {"from_charge": "−2", "to_charge": "−1", "above_valence_edge_in_hse06_ev": 2.54, "below_conduction_edge_in_hse06_ev": 2.77}], "u_by_charge_in_hse06_ev": {"−1": -1.48}, "states_in_hse06": [{"charge": "0", "unpaired_electrons": 0, "lowest_of_the_charges_tried_at_fermi_levels": "below 4.99 eV", "unpaired_electrons_tried_in_either_method": [0], "starts": {"HSE06": 1, "r²SCAN": 3}, "largest_force_ev_per_angstrom": 0.012}, {"charge": "−1", "unpaired_electrons": 1, "carriers": "bound", "correction_included_in_hse06_ev": 0.24, "atoms_with_most_spin": [{"atom": "Ge16", "spin": 0.56, "bonds": "O at 1.80, O at 1.83, O at 1.86, O at 2.14 Å"}, {"atom": "O72", "spin": 0.13, "bonds": "Ge at 1.75, Ge at 2.03, Ge at 2.14 Å"}, {"atom": "O71", "spin": 0.1, "bonds": "Ge at 1.73, Ge at 1.83 Å"}], "other_minima": [{"uncorrected_energy_over_this_in_hse06_ev": 0.08, "unpaired_electrons": 1, "carriers": "some spread over the cell"}, {"uncorrected_energy_over_this_in_hse06_ev": 0.18, "unpaired_electrons": 1}, {"uncorrected_energy_over_this_in_hse06_ev": 0.34, "unpaired_electrons": 1}], "unpaired_electrons_tried_in_either_method": [1], "starts": {"HSE06": 6, "r²SCAN": 14}, "largest_force_ev_per_angstrom": 0.027, "relaxed_positions_of_atoms_that_moved_over_0.15_angstrom": {"Ge1": [7.48, 2.2, 7.7], "Ge11": [1.56, 1.14, 10.72], "Ge12": [1.54, 12.97, 4.97], "Ge13": [7.31, 8.94, 10.18], "Ge14": [2.96, 9.57, 11.44], "Ge16": [12.07, 3.6, 0.17], "Ge17": [9.13, 2.84, 5.34], "Ge18": [10.48, 12.75, -0.08], "Ge28": [9.77, 2.18, 9.82], "Ge29": [11.27, 3.24, 3.34], "Ge34": [0.92, 13.88, 2.03], "O37": [8.09, 2.16, 9.32], "O38": [2.73, 1.4, 2.15], "O40": [-1.26, 2.86, 8.96], "O43": [7.53, 3.34, 4.89], "O45": [7.08, 3.91, 7.52], "O46": [4.98, 12.64, 0.25], "O48": [1.74, 9.81, 0.06], "O50": [8.13, 7.53, 10.82], "O51": [9.96, 2.23, 3.95], "O53": [3.43, 0.46, 8.19], "O55": [1.1, 1.67, 9.12], "O57": [11.32, 11.24, -0.44], "O60": [2.71, 3.59, 4.1], "O61": [3.16, 1.81, 10.9], "O62": [9.48, 5.3, 8.63], "O65": [5.24, 11.54, 8.2], "O66": [12.19, 2.89, 1.89], "O70": [5.67, 0.9, 9.87], "O71": [11.66, 5.34, 0.6], "O72": [0.56, 1.79, 11.99], "O77": [0.59, 13.81, 3.81], "O79": [6.85, 11.12, 1.89], "O80": [10.02, 3.15, 11.25], "O82": [3.28, 10.45, 9.97], "O83": [7.8, 9.32, 8.56], "O85": [5.6, 8.69, 10.33], "O89": [3.18, 7.84, 11.29], "O90": [7.29, 6.72, 7.74], "O92": [11.16, 13.6, 1.24], "O95": [1.45, 12.18, 1.69], "O96": [-1.83, 0.58, 10.58], "O98": [8.75, 1.69, 6.59], "O99": [5.25, 1.9, 3.12], "O102": [1.8, 12.4, -1.06], "O103": [8.84, 12.56, 0.49], "O104": [3.26, 0.56, 4.87], "O106": [7.63, 10.34, 11.1], "O107": [6.15, 1.16, 7.26], "O108": [10.46, 7.47, 2.08]}}, {"charge": "−2", "unpaired_electrons": 0, "carriers": "bound", "lowest_of_the_charges_tried_at_fermi_levels": "above 4.99 eV", "correction_included_in_hse06_ev": 1.0, "trapped_pairs": [{"what": "a pair of electrons", "mainly_on": [{"atom": "Ge16", "share": 0.54, "bonds": "O at 1.85, O at 1.89, O at 2.12 Å"}, {"atom": "O80", "share": 0.15, "bonds": "Ge at 1.72, Ge at 1.89 Å"}]}], "unpaired_electrons_tried_in_either_method": [0], "starts": {"HSE06": 1, "r²SCAN": 43}, "largest_force_ev_per_angstrom": 0.025, "relaxed_positions_of_atoms_that_moved_over_0.15_angstrom": {"Ge1": [7.63, 2.06, 7.68], "Ge2": [1.26, 11.41, 0.72], "Ge4": [3.76, 7.44, 7.92], "Ge6": [8.08, 8.08, 7.23], "Ge8": [7.0, 4.66, 4.08], "Ge9": [0.96, 6.34, 7.31], "Ge10": [3.91, 0.72, 3.11], "Ge11": [1.67, 0.79, 10.85], "Ge12": [1.56, 12.89, 4.82], "Ge13": [7.3, 8.87, 10.16], "Ge14": [2.88, 9.59, 11.5], "Ge15": [3.86, 4.66, 3.91], "Ge16": [12.33, 3.92, -0.1], "Ge17": [9.42, 2.87, 5.41], "Ge18": [10.66, 12.85, 0.02], "Ge19": [7.25, 5.97, 11.3], "Ge21": [4.65, 7.29, 10.81], "Ge22": [1.82, 1.13, 7.66], "Ge23": [4.77, 1.46, 11.17], "Ge24": [10.22, 5.68, 1.51], "Ge26": [3.69, 10.48, 8.42], "Ge27": [5.04, 0.49, 8.26], "Ge28": [9.92, 2.22, 9.9], "Ge29": [11.39, 3.31, 3.2], "Ge30": [7.68, 5.04, 8.4], "Ge31": [1.73, 3.77, 5.82], "Ge32": [5.39, 11.67, 1.25], "Ge33": [1.7, 10.06, 5.91], "Ge34": [0.9, 14.14, 2.09], "Ge35": [10.71, 4.35, 7.89], "O37": [8.26, 2.21, 9.29], "O38": [2.79, 1.54, 2.09], "O39": [5.63, 6.34, 11.88], "O40": [-1.0, 2.85, 9.07], "O43": [7.88, 3.4, 4.82], "O44": [4.46, 12.16, 2.6], "O45": [7.08, 3.73, 7.42], "O46": [5.56, 12.92, 0.07], "O47": [5.79, 2.79, 0.34], "O48": [1.86, 9.77, 0.64], "O49": [10.23, 4.2, 6.22], "O50": [8.07, 7.41, 10.7], "O51": [10.39, 2.2, 4.14], "O53": [3.57, 1.12, 7.6], "O54": [7.7, 8.54, 2.95], "O55": [1.13, 0.74, 9.19], "O57": [11.59, 11.38, -0.28], "O59": [0.41, 4.18, 4.81], "O60": [3.08, 3.38, 4.8], "O61": [3.11, 1.77, 10.8], "O62": [9.39, 5.1, 8.75], "O63": [4.71, 10.24, 0.55], "O65": [4.81, 11.8, 8.64], "O66": [12.36, 2.94, 1.78], "O67": [4.07, 4.22, 2.24], "O68": [1.11, 0.06, 6.51], "O69": [3.05, 6.21, 3.97], "O70": [5.55, 1.44, 9.63], "O71": [11.64, 5.49, 0.58], "O72": [0.49, 1.35, 11.96], "O73": [2.63, 10.91, 7.11], "O74": [4.49, 9.04, 7.87], "O75": [4.36, 6.84, 6.41], "O76": [1.35, 2.73, 7.15], "O77": [0.75, 14.12, 3.93], "O78": [5.39, 4.8, 4.73], "O79": [6.96, 11.15, 1.78], "O80": [10.15, 3.24, 11.26], "O81": [2.0, 7.57, 7.99], "O82": [2.75, 10.03, 9.81], "O83": [7.74, 9.2, 8.51], "O85": [5.58, 8.71, 10.36], "O87": [4.29, 6.49, 9.28], "O88": [2.12, 5.26, 6.63], "O89": [3.18, 7.85, 11.53], "O90": [7.33, 6.54, 7.57], "O91": [6.9, 4.94, 9.94], "O92": [11.13, 13.66, 1.45], "O93": [10.21, 4.56, 2.85], "O94": [1.35, 11.15, 4.62], "O95": [1.42, 12.32, 2.17], "O96": [-1.81, 0.59, 10.64], "O98": [8.94, 1.67, 6.59], "O99": [5.33, 1.78, 3.05], "O100": [8.67, 5.32, 0.79], "O101": [12.04, 5.45, 8.08], "O102": [2.41, 12.14, -0.44], "O103": [8.99, 12.51, 0.43], "O104": [3.34, 0.29, 4.7], "O105": [7.66, 6.24, 4.36], "O106": [7.8, 10.23, 11.06], "O107": [6.42, 0.86, 7.26], "O108": [10.23, 7.34, 2.07]}}]}